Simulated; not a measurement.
{"formula": "Li4Y3VO8", "space_group": "C2", "property": "refractive index and optical absorption", "method": {"name": "r²SCAN+U by independent particles, moved to HSE06's gap, without excitons, local fields, phonons or spin–orbit coupling", "program": "dft", "known_error": "We have no test on magnets, and in our tests on 54 other crystals with direct gaps over 1.2 eV, it missed the refractive index measured below the gap by 3% on average."}, "notes": ["In a magnet one shift for all transitions is crude, and those within an ion's own shell, which colour many such crystals, are missing.", "The onsets share the error of HSE06's gap. In our tests on seven magnetic oxides of Ti or V, HSE06's gap was 0.9 to 2.2 eV wider than the measured one.", "The remaining notes are on the crystal's structure and ground state.", "In our tests on oxides, the gap in r²SCAN with a U missed measured ones by 0.5 eV on average, and was about as often too wide as too narrow.", "r²SCAN+U can choose the wrong magnetic order, or give one to a crystal that really has none.", "With a U, an order of the d orbitals can distort a crystal far more than it really does."], "values": {"refractive_index_at_long_wavelengths": 1.85, "electronic_permittivity": 3.41, "refractive_index_at_589_nm": 1.87, "refractive_index_at_589_nm_by_polarisation": {"at 21° from c": 1.87, "along b": 1.87, "at 19° from a": 1.89}, "birefringence_at_long_wavelengths": 0.018, "birefringence_at_589_nm": 0.019, "abbe_number": 44, "onset_of_direct_absorption_at_1_per_μm_eV": 4.59, "onset_above_band_gap_eV": 1.32, "onset_of_direct_absorption_at_10_per_μm_eV": 5.63, "direct_absorption_at_589_nm_per_μm": 0, "efficiency_of_an_ideal_solar_cell_0.5_μm_thick_by_direct_absorption_percent": 0.3}, "structure": {"cell": {"a": 9.931, "b": 6.136, "c": 6.152, "beta": 91.8}, "sites": [["Li", "2a", 0, 0, 0], ["Li", "2b", 0, 0.5148, 0.5], ["Li", "4c", 0.209, 0.2263, 0.773], ["Y", "2a", 0, 0.5126, 0], ["Y", "4c", 0.2486, 0.2454, 0.2627], ["V", "2b", 0, 0.0038, 0.5], ["O", "4c", 0.0115, 0.2428, 0.2567], ["O", "4c", 0.0197, 0.7576, 0.7342], ["O", "4c", 0.2048, 0.0206, 0.5227], ["O", "4c", 0.2262, 0.4906, 0.9928]], "relaxed_in": "r²SCAN+U (U = 1 eV on V)", "starting_structure": "a calculated one from the Materials Project"}, "ground_state": {"method": "r²SCAN+U", "program": "dft", "energy_above_hull_meV_per_atom": 64, "magnetic_order": "antiferromagnetic"}, "notes_on_the_results": {"notes": ["Every transition is moved up by 1.63 eV, which makes the least direct gap 3.30 eV, as in HSE06. The band gap in HSE06 is 3.27 eV, and without phonons nothing is absorbed between the two.", "The transition across r²SCAN+U's least direct gap is forbidden or nearly so: its Kane energy 2|p|²/m is under 0.01 eV. No transition at that point up to 3.0 eV higher has a mean Kane energy of 1 eV.", "Direct absorption that is under 1 per μm, but can still matter in a thick piece, begins at the least direct gap of 3.30 eV.", "Some polarisation reaches 1 per μm at 3.31 eV, and each has done so by 5.11 eV. But they don't all reach it at once until 5.27 eV.", "Up to 10 eV, the mean ε₂, smoothed by 0.1 eV, has peaks of 0.81 at 5.7 eV, 4.7 at 8.4 eV and 5.3 at 9.5 eV.", "The remaining notes are on the crystal's structure and ground state.", "The crystal's relaxation began in space group C222 with 16 atoms in the primitive cell, and didn't keep that symmetry.", "Another structure of this formula, one from the Materials Project in space group P1, lies 5 meV per atom below the crystal."]}, "run_times": {"this_property": ["HSE06 single point with band energies (32 atoms, 24 k-points, bands at 4 k-points, spin-polarised): 7.6 min on 16 vCPUs (Intel Xeon).", "r²SCAN+U single point with independent-particle optics (32 atoms, 120 k-points, 60-point k-mesh for the optics, 232 bands, k·p interpolation between the k-points, spin-polarised): 5.0 min on 16 vCPUs (Intel Xeon).", "r²SCAN+U single point with independent-particle optics (32 atoms, 120 k-points, 1 k-point for the optics, 84 empty bands, spin-polarised): 6.8 min on 16 vCPUs (Intel Xeon).", "Together these used 5.2 vCPU-hours."]}}